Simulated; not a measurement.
{"formula": "YW3B4", "space_group": "Pmm2", "property": "Bader charges", "method": {"name": "r²SCAN, with Bader's analysis of the density", "program": "our DFT code", "known_error": "In our tests on over 100 crystals, our DFT code's and VASP's mean charges of an element differed by 0.01 e in the median, and by about 0.3 e at most, in perchlorates, where our DFT code's match a calculation with all the electrons."}, "notes": ["Sites are numbered by element in the order of the structure's list, and are given only where an element's atoms differ by 0.05 e or more.", "A Bader charge is not an oxidation state: in a salt it's usually smaller, and in an alloy it also counts how the atoms share the space.", "Our own script averages the atoms' charges, and gives any maximum of the density on a bond between two like atoms of a non-metal or metalloid to those atoms.", "Electrons between the atoms, as in an electride, count as an atom's unless the density has a maximum there.", "The values leave out spin–orbit coupling."], "values": {"mean_charges_e": {"Y": 1.54, "W": 0.62, "B": -0.85}, "charges_of_unlike_sites_e": {"W1": 0.79, "W2": 0.84, "W3": 0.21, "B1": -0.81, "B2": -0.7, "B3": -0.82, "B4": -1.06}, "mean_basin_volumes_Å3": {"Y": 13.8, "W": 14.7, "B": 9.0}}, "structure": {"cell": {"a": 3.107, "b": 3.209, "c": 9.44}, "sites": [["Y", "1a", 0, 0, 0], ["W", "1b", 0, 0.5, 0.4984], ["W", "1c", 0.5, 0, 0.3131], ["W", "1d", 0.5, 0.5, 0.7514], ["B", "1a", 0, 0, 0.6887], ["B", "1b", 0, 0.5, 0.233], ["B", "1c", 0.5, 0, 0.5764], ["B", "1d", 0.5, 0.5, 0.1471]], "relaxed_in": "r²SCAN", "starting_structure": "a calculated one from the Materials Project"}, "ground_state": {"method": "r²SCAN", "program": "our DFT code", "energy_above_hull_meV_per_atom": 94, "magnetic_order": "none"}, "run_times": {"this_property": ["Our DFT code, r²SCAN single point with Bader charges (8 atoms, 968 k-points): 41 s on 4 vCPUs (AMD EPYC)."]}}